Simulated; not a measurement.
{"what": "The passage of one Pt atom through monolayer 1T-HfS₂ with two S vacancies, one in each face and as close as they can be.", "series": ["Metals through monolayer 1T-HfS₂ with two S vacancies, one in each face and as close as they can be (the metal changes)", "Pt through openings in monolayer 1T-HfS₂ (the opening changes)", "Pt through sheets with two chalcogen vacancies, one in each face and as close as they can be (the sheet changes)"], "method": "Plane-wave PAW DFT in our DFT code, with a smooth cutoff about 570 eV, Gaussian smearing of 0.01 eV, a dipole correction and a search for lower electronic states at each minimum and top. Structures, and every value that names no other method, are from r²SCAN+rVV10 on Γ alone, at its own lattice constant. The values of HSE06+rVV10, rev-vdW-DF2, RPBE are single points at those structures, and not their own minima or saddles. HSE06's rVV10 has our DFT code's own fitted damping. RPBE has no dispersion. Each value under energies includes the change that r²SCAN+rVV10 gave on a Γ-centred 3×3 k-mesh. The periodic cell is neutral, with one guest, and the sheet free-standing, with no substrate, metal film or field. Energies are static, with no zero-point or thermal terms, and with collinear spin and no spin–orbit coupling.", "search": "The learned potential PET-MAD-S 1.6 proposed the structures: it dropped the atom on up to ten spots of each face (or of one, where they're alike) and put it at 16 random places in the sheet, all within 3.4 Å of the defect's middle, and relaxed 5 ways through, of which 1 had its minima relaxed in DFT. The minima and tops given here were then relaxed in r²SCAN+rVV10, with every atom free and the cell fixed, the tops by a climbing elastic band. The atom was also dropped into the widest channel in r²SCAN+rVV10 itself. The path is the lowest over all those hops, which may be joined through copies by symmetry. Hops that looked far lower than the highest weren't climbed. No path was tried on which the atom stays behind in place of one of the sheet's, so a lower route may exist.", "lab_check": "The barriers are unchecked, as we found no measured one for a metal's passage through a known opening. Against related measurements, mostly on supported sheets or bulk crystals, r²SCAN+rVV10 missed two of our marks. Taking a top under the free atom's energy plus 0.3 eV as passable, it gave 4 of 5 reported outcomes (3 of them inferred with DFT's help), but not the only one that was blocked, Au at bilayer silica. For K on graphene it gave a binding 46% (0.46 eV) stronger, and a height just over 7% lower, than those on graphite, against marks of 25% and 7%. It met our marks on 6 bond lengths in graphene's holes (1.2% off on average; 4 are EXAFS fits of N-doped carbon powders) and on adatoms' sites and magnetism (5 of 6 right, but not Co's site).", "known_errors": "The search can miss a lower path or minimum. A second one, with other random starts and twice the effort, moved 5 of 58 random cases' barriers by over 0.1 eV: one down by 0.4 eV (53%), and four up by 8 to 14%. Another learned potential led DFT to a barrier over 0.1 eV lower in 2 of 27 (by 4 to 5%), and to such a deeper minimum in 1 of 28 (by 7% of its binding). Cells about twice as large moved 10 barriers by 0.05 eV on average (1.5% of their mean, but 45% of the smallest), and their binding energies by up to 7%, though the cases that depend most on the k-mesh weren't among them. In 4 cases VASP, on the same structures, differed by up to 0.02 eV in the barrier (at most 8%) and up to 0.13 eV in the binding energy (29% of that one).", "definitions": "A minimum counts if the guest has pulled none of the sheet's atoms from its place and lies within 4.2 Å of the defect's axis, or else only where no other was found. A landing is the lowest such one that an atom dropped from that side relaxed into, which can lie within the sheet, or at which the proposed paths stopped at over 1.9 Å from the middle on that side, if the way from there has the same top. A barrier is the path's top over that landing, so it leaves out the energy to get away again afterwards. The binding energy is the free atom's and the empty sheet's, less that of the deepest minimum that counts, which needn't lie on the path. A height is over the sheet's middle plane, as that lies about the atom. The solid metal is fcc Pt.", "empty_sheet": {"cell": "Hf16S30", "unstrained_lattice_constant_A": 3.633, "faces_are_alike": true, "widest_straight_channel_radius_to_the_nuclei_A": 2.2, "cell_moment_muB": {"r²SCAN+rVV10": 2.0, "HSE06+rVV10": 2.0, "rev-vdW-DF2": 2.0, "RPBE": 2.0}, "about_the_moments": "On the finer k-mesh r²SCAN+rVV10 gives the cell 1.78 μB, so these moments, and the splitting of any levels, come partly from the coarser one.", "highest_filled_and_lowest_empty_level_from_the_upper_vacuum_eV": {"r²SCAN+rVV10": [-5.05, -4.95], "HSE06+rVV10": [-5.07, -4.81]}, "about": "This is the lowest form that was found from starts near the plain cut. One whose atoms have hopped to other sites could be lower.", "largest_move_as_the_opening_relaxed_A": 0.38}, "free_atom_moment_muB": {"r²SCAN+rVV10": 2.0, "HSE06+rVV10": 2.0, "rev-vdW-DF2": 2.0, "RPBE": 2.0}, "outcome": "In r²SCAN+rVV10 the opening holds the atom 3.0 eV more tightly than the perfect sheet does, so getting away costs more than passing.", "energies": {"barrier_from_above_eV": {"r²SCAN+rVV10": 1.44, "HSE06+rVV10": 1.45, "rev-vdW-DF2": 1.41, "RPBE": 1.6}, "binding_energy_eV": {"r²SCAN+rVV10": 7.62, "HSE06+rVV10": 7.23, "rev-vdW-DF2": 7.36, "RPBE": 6.29}, "top_over_the_free_atom_eV": {"r²SCAN+rVV10": -6.17, "HSE06+rVV10": -5.78, "rev-vdW-DF2": -5.95, "RPBE": -4.69}, "deepest_minimum_over_the_solid_metal_eV": {"r²SCAN+rVV10": -1.51}, "top_over_the_solid_metal_eV": {"r²SCAN+rVV10": -0.06}, "deepest_minimum_over_an_adatom_on_the_perfect_sheet_eV": {"r²SCAN+rVV10": -2.99, "HSE06+rVV10": -2.74, "rev-vdW-DF2": -2.75, "RPBE": -2.71}, "top_over_an_adatom_on_the_perfect_sheet_eV": {"r²SCAN+rVV10": -1.54, "HSE06+rVV10": -1.29, "rev-vdW-DF2": -1.34, "RPBE": -1.11}}, "agreement": {"barrier_from_above": "The 4 functionals span 0.19 eV (13% of r²SCAN+rVV10's value), and agree on the sign.", "binding_energy": "The 4 functionals span 1.33 eV (17% of r²SCAN+rVV10's value), and agree on the sign.", "top_over_the_free_atom": "The 4 functionals span 1.48 eV (24% of r²SCAN+rVV10's value), and agree on the sign."}, "rates": {"about": "log₁₀ of the passages a second of an atom at the upper landing, by Arrhenius's law with an assumed, and not calculated, attempt frequency of 10¹³ per second. It leaves out getting away on the far side, and the atom's leaving by easier ways.", "at_100_C": {"r²SCAN+rVV10": -6.4, "HSE06+rVV10": -6.6, "rev-vdW-DF2": -6.0, "RPBE": -8.6, "spread_in_decades": 2.6}, "at_400_C": {"r²SCAN+rVV10": 2.2, "HSE06+rVV10": 2.1, "rev-vdW-DF2": 2.4, "RPBE": 1.0, "spread_in_decades": 1.4}}, "landing_from_above": {"height_A": 1.51, "nearest_neighbours_A": {"Hf": [2.61, 2.61, 2.64]}, "guest_hirshfeld_moment_muB": 0.0, "guest_bader_charge_e": -1.0, "largest_move_of_a_sheet_atom_A": 0.35, "cell_moment_muB": {"r²SCAN+rVV10": 0.0, "HSE06+rVV10": 0.0, "rev-vdW-DF2": 0.0, "RPBE": 0.0}, "highest_filled_and_lowest_empty_level_from_the_upper_vacuum_eV": {"r²SCAN+rVV10": [-4.98, -4.84], "HSE06+rVV10": [-5.01, -4.69]}}, "top_of_the_path": {"height_A": -0.16, "nearest_neighbours_A": {"Hf": [2.48, 2.48, 2.58]}, "guest_hirshfeld_moment_muB": 0.0, "guest_bader_charge_e": -1.06, "largest_move_of_a_sheet_atom_A": 0.27, "cell_moment_muB": {"r²SCAN+rVV10": 0.0, "HSE06+rVV10": 0.0, "rev-vdW-DF2": 0.0, "RPBE": 0.0}, "highest_filled_and_lowest_empty_level_from_the_upper_vacuum_eV": {"r²SCAN+rVV10": [-5.17, -5.04], "HSE06+rVV10": [-5.2, -4.89]}, "energy_of_bending_the_sheet_alone_eV": 0.69}, "path": {"about": "From above to below, in r²SCAN+rVV10, without the finer mesh. Energies count from the landing from above, and the images' include the smearing's entropy.", "steps": [{"minimum_eV": 0.0, "height_A": 1.51, "nearest_neighbours_A": {"Hf": [2.61, 2.61, 2.64]}}, {"hop": "climbed", "top_eV": 1.56, "images_height_A": [1.51, 1.31, 1.07, 1.0, 0.57, -0.16, -0.99, -1.51], "images_eV": [0.0, 0.19, 0.6, 0.56, 0.89, 1.56, 0.66, 0.0], "images_cell_moment_muB": [0, 0, 0, 0, 0, 0, 0, 0]}, {"minimum_eV": 0.0, "height_A": -1.51, "nearest_neighbours_A": {"Hf": [2.61, 2.61, 2.64]}}], "crosses_this_far_from_the_axis_A": 0.9}, "structures": {"about": "Cartesian positions in Å, from r²SCAN+rVV10, of the guest and of 24 of the sheet's atoms about its way.", "cell": [[14.533, 0.0, 0.0], [-7.267, 12.586, 0.0], [0.0, 0.0, 17.0]], "empty": ["Hf -1.06 1.83 0.00", "Hf -2.77 4.80 0.00", "S -0.89 3.70 1.48", "S -2.76 2.62 -1.48", "Hf 2.77 -4.80 0.00", "Hf 1.06 -1.83 0.00", "S 2.75 -2.62 1.48", "S 0.89 -3.70 -1.48", "Hf 2.98 1.72 -0.24", "S 4.49 0.56 1.36", "S 2.60 -0.50 -1.38", "Hf 0.92 4.74 -0.04", "S 2.73 3.61 1.36", "S 0.87 2.50 -1.38", "Hf 4.57 -1.57 -0.05", "S -4.68 -2.70 1.57", "Hf -4.57 1.57 0.05", "S -2.60 0.50 1.38", "S -4.49 -0.56 -1.36", "Hf -0.92 -4.74 0.05", "S 0.92 -5.75 1.47", "Hf -2.97 -1.72 0.24", "S -0.87 -2.50 1.38", "S -2.73 -3.61 -1.36"], "landing_from_above": ["Pt 0.89 0.51 1.53", "Hf -0.89 1.84 0.15", "Hf -2.77 4.77 -0.05", "S -0.90 3.78 1.52", "S -2.69 2.60 -1.40", "Hf 2.75 -4.78 -0.05", "Hf 1.15 -1.69 0.15", "S 2.83 -2.67 1.52", "S 0.90 -3.62 -1.40", "Hf 2.72 1.57 -0.05", "S 4.53 0.51 1.40", "S 2.68 -0.55 -1.45", "Hf 0.95 4.78 -0.08", "S 2.70 3.67 1.40", "S 0.86 2.59 -1.46", "Hf 4.61 -1.57 -0.08", "S -4.70 -2.71 1.59", "Hf -4.55 1.57 0.01", "S -2.61 0.48 1.38", "S -4.47 -0.56 -1.36", "Hf -0.91 -4.72 0.02", "S 0.92 -5.76 1.44", "Hf -3.00 -1.73 0.27", "S -0.89 -2.50 1.38", "S -2.72 -3.59 -1.36"], "top_of_the_path": ["Pt -0.74 -0.43 -0.19", "Hf -1.10 2.02 -0.18", "Hf -2.80 4.83 0.05", "S -0.89 3.76 1.50", "S -2.91 2.76 -1.55", "Hf 2.78 -4.84 0.05", "Hf 1.20 -1.96 -0.18", "S 2.81 -2.65 1.49", "S 0.93 -3.90 -1.55", "Hf 2.93 1.69 -0.31", "S 4.44 0.57 1.34", "S 2.73 -0.53 -1.47", "Hf 0.93 4.79 -0.02", "S 2.71 3.56 1.34", "S 0.90 2.63 -1.47", "Hf 4.61 -1.59 -0.02", "S -4.68 -2.70 1.64", "Hf -4.58 1.56 0.00", "S -2.72 0.65 1.39", "S -4.50 -0.59 -1.34", "Hf -0.93 -4.74 0.00", "S 0.90 -5.78 1.46", "Hf -2.94 -1.70 0.29", "S -0.79 -2.68 1.39", "S -2.76 -3.61 -1.34"]}, "run_times": ["relaxation with r²SCAN+rVV10 in our DFT code (3 atoms): 8 s on 8 vCPUs (AMD EPYC).", "starting structures, relaxed by the learned potential PET-MAD-S 1.6 (46 atoms): 45 s on 4 vCPUs (AMD EPYC).", "r²SCAN+rVV10 relaxations in our DFT code, with searches for lower electronic states, 20 runs (46 to 47 atoms): 155 to 911 s each on 16 vCPUs (AMD EPYC).", "a search for resting places and paths, by the learned potential PET-MAD-S 1.6 (47 atoms): 296 s on 8 vCPUs (Intel Xeon).", "r²SCAN+rVV10 climbing elastic band in our DFT code, with a search for lower electronic states at its top (47 atoms): 487 s on 16 vCPUs (AMD EPYC).", "single points in our DFT code, with searches for lower electronic states, by r²SCAN+rVV10, rev-vdW-DF2, RPBE, 4 runs (1 to 47 atoms): 229 to 1,679 s each on 16 vCPUs (AMD EPYC).", "HSE06+rVV10 single point in our DFT code, started from r²SCAN+rVV10's, with searches for lower electronic states, 4 runs (1 to 47 atoms): 45 to 72 s each on one H200.", "single points in our DFT code, with searches for lower electronic states, by r²SCAN+rVV10 (46 atoms): 162 s on 16 vCPUs (AMD EPYC).", "r²SCAN+rVV10 relaxation of the solid metal in our DFT code (1 atoms): 10 s on 8 vCPUs (AMD EPYC)."]}